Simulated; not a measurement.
{"formula": "V2NiGe", "space_group": "P4/mmm", "property": "orbital make-up of the electronic states", "method": {"name": "r²SCAN, with Löwdin's projections of the states", "program": "our DFT code", "known_error": "In our tests on 61 crystals, our DFT code and VASP agreed within 0.05 eV on a centre and 1 point on a share nine times in ten, but another choice of orbitals often changes a share by 10 to 60% of itself, and typically moves a centre by 0.1 eV, or by 0.3 for an early metal's d and 0.7 for a metal's p."}, "notes": ["Our DFT code projects the states on free atoms' orbitals, made orthogonal by Löwdin's method, and our own script averages over energy, so counts and shares are approximate.", "A shell's centre is the mean energy of the middle 80% of its filled states, over all its element's atoms, and its marks are the means around their 10% and 90% points. Its count includes its share of the bonds, so a formally empty shell has one too.", "Energies are from the Fermi level, and states are counted down to −12 eV, or −17 for V 3d, Ge 4s and Ge 4p. A shell may have gaps between its marks, so its centre is a mean and needn't be a level. Weight in a distant band can pull a mark far out, and the centre too.", "Densities of states are of both spins, and are converged to about 5%, except beside narrow peaks and in dips. Those at the Fermi level are averaged over about 0.1 eV, so beside a steep edge they take in its tail.", "The rest of the states lies in shells that aren't named, such as most elements' outer s, or in no orbital, as between the atoms. Most metals' empty p shells aren't projected on, so their neighbours' counts and shares take in part of that weight.", "The remaining notes are on the crystal's structure and ground state.", "r²SCAN can give a metal moments that are too large, or that the real one lacks, and can choose the wrong order."], "structure": {"cell": {"a": 3.573, "c": 4.003}, "sites": [["V", "2e", 0, 0.5, 0.5], ["Ni", "1a", 0, 0, 0], ["Ge", "1c", 0.5, 0.5, 0]], "relaxed_in": "r²SCAN", "starting_structure": "a calculated one from the Alexandria database"}, "values": {"filled_shells": {"V 3d": {"electrons_per_atom": 4.0, "centre_eV": -1.85, "lower_mark_eV": -4.2, "upper_mark_eV": -0.4}, "Ni 3d": {"electrons_per_atom": 8.8, "centre_eV": -2.1, "lower_mark_eV": -3.6, "upper_mark_eV": -0.7}, "Ge 4s": {"electrons_per_atom": 1.4, "centre_eV": -9.77, "lower_mark_eV": -11.0, "upper_mark_eV": -5.9}, "Ge 4p": {"electrons_per_atom": 3.2, "centre_eV": -4.05, "lower_mark_eV": -6.0, "upper_mark_eV": -1.4}}, "states_at_the_fermi_level_per_eV_per_atom": 0.47, "mean_states_per_eV_per_atom_in_ranges_from_the_fermi_level": {"−1.5 to 0 eV": 1.11, "−0.3 to 0 eV": 0.81, "0 to 0.3 eV": 0.38, "0 to 1.5 eV": 0.6}, "shares_at_the_fermi_level_percent": {"V 3d": 54, "Ni 3d": 26, "Ge 4p": 7, "the rest": 12}, "states_at_the_fermi_level_per_eV_per_atom_of_its_element": {"V 3d": 0.5, "Ni 3d": 0.49, "Ge 4s": 0.004, "Ge 4p": 0.14}}, "ground_state": {"method": "r²SCAN", "program": "our DFT code", "energy_above_hull_meV_per_atom": 16, "magnetic_order": "antiferromagnetic"}, "notes_on_the_results": {"notes": ["Within 1.5 eV of the Fermi level the density of states, per eV and atom and averaged over about 0.1 eV, is highest (1.69) at the lower end of that range. Within 1.5 eV of the Fermi level it is lowest (0.33) at +0.35 eV."]}, "run_times": {"this_property": ["Our DFT code, r²SCAN single point with density of states (8 atoms, 500 k-points, 2,592-point k-mesh for the density of states, spin-polarised): 21 s on 16 vCPUs (AMD EPYC)."]}}